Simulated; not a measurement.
{"formula": "Sr4Rh2Ga3", "space_group": "C2/m", "property": "plasma frequency and Fermi velocity", "method": {"name": "r²SCAN", "program": "The DFT code and BoltzTraP2 26.3.1", "known_error": "In our tests on 28 metals, its plasma frequencies missed the measured ones by 13% in the median and were mostly too high, most of all in the magnets Fe and FeSn, at 1.7 and 2.6 times the measured."}, "notes": ["BoltzTraP2 interpolated the bands from 648 irreducible k-points. The sums over the Fermi surface are at 300 K, without spin–orbit coupling. The plasma frequency is Drude's, unscreened. All electrons are taken to have one mean free path λ, which isn't calculated. Correlations that make electrons heavier are left out."], "structure": {"cell": {"a": 16.901, "b": 3.995, "c": 7.587, "beta": 109.89}, "sites": [["Sr", "4i", 0.2279, 0, 0.1904], ["Sr", "4i", 0.4247, 0, 0.6114], ["Rh", "4i", 0.4173, 0, 0.0517], ["Ga", "2a", 0, 0, 0], ["Ga", "4i", 0.0998, 0, 0.7582]], "relaxed_in": "r²SCAN", "starting_structure": "a calculated one from the Alexandria database"}, "values": {"plasma_frequency_eV": 3.0, "rms_fermi_velocity_1e5_m_per_s": 4.04, "resistivity_times_mean_free_path_1e-16_ohm_m2": 24.2, "lowest_plasma_frequency_eV": 2.47, "highest_plasma_frequency_eV": 3.65, "resistivity_times_mean_free_path_along_best_axis_1e-16_ohm_m2": 17.1, "resistivity_times_mean_free_path_along_worst_axis_1e-16_ohm_m2": 33.8}, "ground_state": {"method": "r²SCAN", "program": "dft", "energy_above_hull_meV_per_atom": 67, "magnetic_order": "none"}, "notes_on_the_results": {"notes": ["The plasma frequency is 3.65 eV along b, 2.75 at 20° from [10−1] and 2.47 at 24° from [101], with a root mean square of 3.00. On their own k-mesh, these sums have 0.56 states per eV and atom at the Fermi level.", "The resistivity times λ is 17.1 × 10⁻¹⁶ Ω m² along b, 28.0 at 18° from c and 33.8 at 18° from the normal to the bc plane, with a harmonic mean of 24.2."]}, "run_times": {"this_property": ["r²SCAN single point with band energies, 5 runs (9 atoms, 200 k-points): from 14 s (bands at 112 k-points) to 20 s (bands at 648 k-points) on 16 vCPUs (AMD EPYC), summing to 82 s.", "BoltzTraP2, band interpolation and Boltzmann transport, 3 runs (9 atoms, 5 bands): from 3 s (112 irreducible k-points) to 5 s (648 irreducible k-points) on 4 vCPUs (AMD EPYC), summing to 11 s.", "Together these used 23 vCPU-minutes."]}}